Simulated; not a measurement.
{"formula": "K4CuV5O15Cl", "space_group": "P4", "property": "dielectric response", "method": {"name": "r²SCAN finite displacements for the vibrations and the Born charges, by forces and Berry phases, and HSE06 perturbation theory for the electronic permittivity, at 0 K, in its magnetic order", "program": "dft", "known_error": "In our tests of this method on magnetic insulators in which HSE06 gave a value, most of them with a U, the electronic permittivity was typically 5% from the measured one (12 crystals, whose mean errors reached 10%), and the static one typically 7% (15, many measured at room temperature, whose mean errors reached 21%)."}, "notes": ["Perturbation theory here doesn't take r²SCAN with spin, so the electronic permittivity is HSE06's, on the same structure.", "The indices and the reflectance, at normal incidence, hold well below the gap and above the vibrations, and the polarisability is by Clausius and Mossotti's relation. A single permittivity is a mean over directions, and the single index and the reflectance follow from the mean electronic permittivity. The principal indices are listed lowest first, and the birefringence is their spread.", "Tensors have x along a and y in the plane of a and b, and a Born tensor is that of the atom at its site's listed position, with a row for each direction of the field. An element's sites are numbered in the structure's order.", "The listed frequencies are harmonic, at Γ and transverse, with each degenerate set given once. Stability away from Γ wasn't calculated.", "The static permittivity is for a cell that keeps its shape, so it leaves out any part from a piezoelectric strain.", "The remaining notes are on the crystal's structure and ground state.", "r²SCAN can choose the wrong magnetic order, or give one to a crystal that really has none."], "caution": "Some of these results are doubtful; see the notes after them.", "values": {"static_permittivity": 9.83, "electronic_permittivity": 3.23, "ionic_permittivity": 6.6, "refractive_index": 1.8, "principal_refractive_indices": [1.641, 1.869, 1.869], "birefringence": 0.229, "reflectance_below_the_gap": 0.081, "electronic_polarisability_Å3_per_formula_unit": 43.5, "static_permittivity_tensor": [[11.5, 0, 0], [0, 11.5, 0], [0, 0, 6.5]], "electronic_permittivity_tensor": [[3.49, 0, 0], [0, 3.49, 0], [0, 0, 2.69]], "born_charges_e": [{"site": "K", "mean": 1.23, "tensor": [[1.16, -0.06, 0.07], [-0.05, 1.17, 0.06], [0, -0.06, 1.37]]}, {"site": "Cu", "mean": 2.48, "tensor": [[2.71, 0.09, 0], [-0.09, 2.71, 0], [0, 0, 2.02]]}, {"site": "V1", "mean": 5.84, "tensor": [[7.74, -0.51, 0], [0.51, 7.74, 0], [0, 0, 2.05]]}, {"site": "V2", "mean": 3.82, "tensor": [[4.93, 0.1, -0.14], [-0.13, 3.86, 0.01], [-0.02, -0.17, 2.66]]}, {"site": "O1", "mean": -0.86, "tensor": [[-0.58, 0.01, 0], [-0.01, -0.58, 0], [0, 0, -1.42]]}, {"site": "O2", "mean": -2.22, "tensor": [[-3.18, -2.3, 0], [-2.14, -2.56, 0], [0, 0, -0.91]]}, {"site": "O3", "mean": -1.75, "tensor": [[-1.13, 0.81, -0.33], [0.71, -3.16, 0.85], [-0.09, 0.44, -0.95]]}, {"site": "O4", "mean": -1.18, "tensor": [[-0.75, -0.13, 0.07], [-0.08, -0.64, 0.19], [0, 0.04, -2.14]]}, {"site": "O5", "mean": -2.59, "tensor": [[-5.28, 1.43, 0.24], [1.41, -1.7, -0.08], [0.18, -0.02, -0.78]]}, {"site": "Cl", "mean": -1.19, "tensor": [[-1.06, -0.01, 0], [0.01, -1.06, 0], [0, 0, -1.47]]}], "infrared_active_frequencies_cm-1": [64, 71, 84, 89, 97, 101, 113, 114, 118, 124, 125, 135, 144, 150, 169, 185, 191, 209, 225, 242, 277, 327, 333, 345, 354, 357, 363, 386, 467, 489, 537, 696, 830, 918, 927, 950, 964, 977, 1046], "permittivity_that_each_adds": [0.59, 0.0, 0.2, 0.12, 0.2, 0.03, 0.34, 0.32, 0.02, 0.82, 0.37, 0.23, 0.17, 0.03, 0.24, 0.01, 0.02, 0.09, 0.0, 0.1, 0.24, 0.0, 0.49, 0.22, 0.0, 0.04, 0.0, 0.12, 0.48, 0.03, 0.01, 0.63, 0.3, 0.06, 0.01, 0.0, 0.05, 0.01, 0.01], "other_optical_frequencies_cm-1": [72, 87, 106, 112, 131, 158, 247, 292, 327, 345, 379, 435, 544, 708, 897, 958], "highest_polar_longitudinal_frequency_cm-1": 1060}, "structure": {"cell": {"a": 8.841, "c": 5.466}, "sites": [["K", "4d", 0.1533, 0.3149, 0], ["Cu", "1a", 0, 0, 0.4069], ["V", "1b", 0.5, 0.5, 0.4377], ["V", "4d", 0.138, 0.6303, 0.4703], ["O", "1b", 0.5, 0.5, 0.7268], ["O", "2c", 0, 0.5, 0.3507], ["O", "4d", 0.0929, 0.8028, 0.3686], ["O", "4d", 0.1396, 0.622, 0.7687], ["O", "4d", 0.3143, 0.5836, 0.3455], ["Cl", "1a", 0, 0, 0.8707]], "relaxed_in": "r²SCAN", "starting_structure": "a measured one from the Crystallography Open Database"}, "ground_state": {"method": "r²SCAN", "program": "dft", "energy_above_hull_meV_per_atom": 0, "magnetic_order": "ferromagnetic", "kind_of_order_is_decided_in_this_method": false}, "notes_on_the_results": {"notes": ["Of the 6.60 that the ions add to the mean permittivity, 0.82 comes from the vibration at 124 cm⁻¹ (kinetic energy 45% K, 30% O and 17% Cl), 0.63 from that at 696 cm⁻¹ (71% O and 29% V) and 0.59 from that at 64 cm⁻¹ (49% K, 29% O and 16% V). The polar vibrations' mean frequency, weighted by what each adds and taken over inverse squares, is 130 cm⁻¹.", "The lowest optical vibration's kinetic energy is 49% K, 29% O and 16% V, and the highest one's 76% O and 24% V.", "Where the gap without exact exchange is narrow or closed, as it is here, HSE06's electronic permittivity can be far off.", "For comparison, the crystal was relaxed again and calculated wholly in PBEsol, with a U of 7 eV on Cu and 2.4 eV on V. Its volume there is 0.6% larger. Its gap on the k-mesh is then 1.70 eV. That gives a mean electronic permittivity of 3.63 and a static one of 10.7, with the lowest vibration at 59 cm⁻¹. That relaxation, and any run in PBEsol with phonons or Berry phases, count in this record's times, but not in its values.", "The remaining notes are on the crystal's structure and ground state.", "The magnetic order is undecided, since the lowest states are too close to rank with confidence.", "The gap depends on the order: in r²SCAN and on the same k-points, another state, with opposed spins and no net moment, has a gap that is 0.20 eV wider.", "Without a U, the gap in r²SCAN of a compound with moments on an open d shell can be several times too narrow."]}, "run_times": {"this_property": ["r²SCAN finite-difference Γ-point phonons with their ground state (26 atoms, 90 k-points, spin-polarised): 32 min on 16 vCPUs (Intel Xeon).", "r²SCAN single point with Berry-phase polarisation, 46 runs (26 atoms, 175 k-points, spin-polarised): 40 s to 4.3 min each on 16 vCPUs, summing to 99 min.", "HSE06 single point (26 atoms, 24 k-points, spin-polarised): 91 s on 16 vCPUs (Intel Xeon).", "HSE06 DFPT permittivity and Born charges with their ground state (26 atoms, 24 k-points, further k-points of its own for the field's response, spin-polarised): 9.8 min on 32 vCPUs (AMD EPYC).", "PBEsol+U single point, 2 runs (26 atoms, 24 k-points, spin-polarised): 24 to 29 s each on 4 vCPUs (Intel Xeon).", "PBEsol+U single point (26 atoms, 90 k-points, spin-polarised): 32 s on 16 vCPUs (Intel Xeon).", "PBEsol+U search for the lowest filling of the orbitals (26 atoms, 8 k-points, spin-polarised, light settings): 2.1 min on 4 vCPUs (Intel Xeon).", "PBEsol+U relaxation (26 atoms, 24 k-points, spin-polarised, 7 steps): 42 s on 16 vCPUs (Intel Xeon).", "PBEsol+U single point with band energies, 2 runs (26 atoms, 90 k-points, spin-polarised): 22 s (bands at 27 k-points) and 38 s (bands at 15 k-points) on 16 vCPUs.", "PBEsol+U DFPT Γ-point phonons, permittivity and Born charges with their ground state (26 atoms, 45 k-points, further k-points of its own for the field's response, spin-polarised): 6.8 min on 16 vCPUs (Intel Xeon).", "Together these used 43 vCPU-hours."]}}